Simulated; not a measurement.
{"formula": "C7H9ClN4O4S", "space_group": "P-1", "property": "relaxed structure and formation energy", "method": {"name": "r²SCAN+rVV10", "program": "dft", "known_error": "On molecular and organic crystals with hydrogen in our tests, none with a Hubbard U, it put 14 formation energies 0.1 eV per atom below their measured enthalpies, and made volumes 5% too small, on average. Its competing phases and elements may have used any of our builds. Put on one zero, their energies agreed within 0.13 meV per atom in nine of ten, but about one magnetic run in fifty ended in another state."}, "notes": ["The hull is built from a list of measured and predicted phases of these elements, in the same method. Most of those were relaxed by a learned potential and then loosely by DFT, which in a few left the potential's cell as it was.", "The formation energy leaves out zero-point energy, which matters with so much hydrogen, and in our tests those of compounds rich in N–H bonds lay 0.06 to 0.19 eV per atom below their measured enthalpies.", "The cohesive energy is relative to free atoms, and not to free molecules.", "An organic compound can lie far above the hull and still keep, since its bonds change only over high barriers.", "The groups are judged by their atoms' distances, and leave out bonds to metals.", "A label such as C1 counts that element's sites, in the structure's order.", "The formation energy is relative to graphite, H₂ molecules, O₂ molecules, N₂ molecules, orthorhombic S₈ and Cl₂ molecules.", "Our list of phases has no other structure of this formula, so none was compared.", "In a crystal of molecules, the gap in r²SCAN+rVV10 was typically 35 to 45% narrower than by G₀W₀ in our tests."], "structure": {"cell": {"a": 7.476, "b": 8.55, "c": 8.852, "alpha": 104.44, "beta": 100.24, "gamma": 101.06}, "sites": [["C", "2i", 0.1297, 0.4902, 0.2661], ["C", "2i", 0.1488, 0.3621, 0.143], ["C", "2i", 0.1857, 0.796, 0.3937], ["C", "2i", 0.194, 0.6546, 0.2685], ["C", "2i", 0.2306, 0.3989, 0.0223], ["C", "2i", 0.2899, 0.5635, 0.0274], ["C", "2i", 0.3372, 0.2307, 0.495], ["H", "2i", 0.0668, 0.4647, 0.3611], ["H", "2i", 0.1015, 0.2335, 0.1404], ["H", "2i", 0.1148, 0.7737, 0.4865], ["H", "2i", 0.1929, 0.0641, 0.5917], ["H", "2i", 0.2474, 0.3026, 0.9242], ["H", "2i", 0.3123, 0.8054, 0.1477], ["H", "2i", 0.352, 0.6046, 0.9383], ["H", "2i", 0.4336, 0.1352, 0.2996], ["H", "2i", 0.4971, 0.3534, 0.3779], ["O", "2i", 0.0866, 0.9714, 0.7486], ["O", "2i", 0.2156, 0.9802, 0.016], ["O", "2i", 0.2698, 0.7841, 0.7978], ["O", "2i", 0.4131, 0.0716, 0.8561], ["N", "2i", 0.2567, 0.075, 0.5002], ["N", "2i", 0.2642, 0.9416, 0.3882], ["N", "2i", 0.2691, 0.6842, 0.147], ["N", "2i", 0.4274, 0.2398, 0.3807], ["S", "2i", 0.3129, 0.3963, 0.6327], ["Cl", "2i", 0.2475, 0.9516, 0.8563]], "relaxed_in": "r²SCAN+rVV10", "before_relaxation": {"source": "a measured one from the Crystallography Open Database", "space_group": "P-1", "cell": {"a": 7.556, "b": 8.624, "c": 8.966, "alpha": 104.84, "beta": 99.61, "gamma": 101.64}, "sites": [["C", "2i", 0.1376, 0.4935, 0.2641], ["C", "2i", 0.1545, 0.3675, 0.1397], ["C", "2i", 0.1888, 0.7984, 0.3918], ["C", "2i", 0.1973, 0.6574, 0.2663], ["C", "2i", 0.2305, 0.4049, 0.0198], ["C", "2i", 0.2874, 0.5698, 0.0247], ["C", "2i", 0.3362, 0.2319, 0.4955], ["H", "2i", 0.078, 0.47, 0.352], ["H", "2i", 0.121, 0.254, 0.141], ["H", "2i", 0.13, 0.768, 0.464], ["H", "2i", 0.198, 0.065, 0.575], ["H", "2i", 0.235, 0.325, 0.94], ["H", "2i", 0.289, 0.777, 0.143], ["H", "2i", 0.342, 0.608, 0.944], ["H", "2i", 0.439, 0.162, 0.324], ["H", "2i", 0.487, 0.329, 0.387], ["O", "2i", 0.0909, 0.9727, 0.7518], ["O", "2i", 0.2171, 0.9748, 0.0102], ["O", "2i", 0.2675, 0.7867, 0.7927], ["O", "2i", 0.4108, 0.0697, 0.8537], ["N", "2i", 0.2552, 0.0769, 0.4993], ["N", "2i", 0.2644, 0.943, 0.3857], ["N", "2i", 0.2695, 0.6884, 0.146], ["N", "2i", 0.4267, 0.2421, 0.3839], ["S", "2i", 0.3117, 0.3966, 0.6322], ["Cl", "2i", 0.2475, 0.9512, 0.8536]]}}, "values": {"formation_energy_eV_per_atom": -0.096, "energy_above_hull_meV_per_atom": 526, "cohesive_energy_eV_per_atom": 4.32, "band_gap_eV": 2.05, "gap_is_direct": false, "least_direct_gap_eV": 2.07, "density_g_per_cm3": 1.78, "volume_Å3_per_atom": 10.05, "magnetic_order": "none", "covalent_groups_of_non_metals_per_formula_unit": {"C7H9N4S": 1, "ClO4": 1}, "dimensions_of_bonding": 0, "is_polar": false, "nearest_neighbours_Å": {"H–N": 1.01, "C–H": 1.08, "C–N": 1.29, "O–Cl": 1.44, "C–S": 1.68}, "neighbours": {"C1, C2 and C5": "1 H at 1.08 Å and 2 C at 1.38 to 1.39 Å (C–C–C 119 to 120°)", "C3 and C6": "1 H at 1.08 to 1.09 Å, 1 N at 1.29 to 1.34 Å and 1 C at 1.38 to 1.44 Å (N–C–C 117 to 120°)", "C4": "1 N at 1.35 Å and 2 C at 1.39 and 1.44 Å", "C7": "2 N at 1.32 and 1.37 Å (117° apart) and 1 S at 1.68 Å", "H1, H2, H3, H5 and H7": "1 C at 1.08 to 1.09 Å", "H4": "1 N at 1.02 Å, facing 1 O at 1.97 Å (N–H···O 161°)", "H6": "1 N at 1.02 Å, facing 1 O at 2.13 Å (N–H···O 126°)", "H8": "1 N at 1.01 Å, facing 1 O at 2.54 Å (N–H···O 157°)", "H9": "1 N at 1.02 Å, facing 1 S at 2.36 Å (N–H···S 174°)", "O1, O2, O3 and O4": "1 Cl at 1.44 to 1.46 Å", "N1": "1 H at 1.02 Å, 1 N at 1.33 Å and 1 C at 1.37 Å (N–N–C 120°)", "N2": "1 C at 1.29 Å and 1 N at 1.33 Å (C–N–N 119°)", "N3": "1 H at 1.02 Å and 2 C at 1.34 and 1.35 Å (C–N–C 123°)", "N4": "2 H at 1.01 and 1.02 Å (120° apart) and 1 C at 1.32 Å", "S": "1 C at 1.68 Å", "Cl": "4 O (1 at 1.44, 2 at 1.45 and 1 at 1.46 Å)"}, "lowest_mixture_of_other_formulas": [{"formula": "C3H3O3N3", "space_group": "C2/c", "share_of_atoms": 0.385, "formation_energy_eV_per_atom": -0.711, "structure_is_from": "the Materials Project"}, {"formula": "NH4Cl", "space_group": "P-43m", "share_of_atoms": 0.231, "formation_energy_eV_per_atom": -0.706, "structure_is_from": "the Materials Project"}, {"formula": "NH4HCO3", "space_group": "Pccn", "share_of_atoms": 0.192, "formation_energy_eV_per_atom": -0.965, "structure_is_from": "the Materials Project"}, {"formula": "C", "share_of_atoms": 0.154}, {"formula": "S", "share_of_atoms": 0.038}], "energy_above_that_mixture_meV_per_atom": 526}, "measured": ["Measured at 110 K: a = 7.556 Å, b = 8.624 Å, c = 8.966 Å, α = 104.84°, β = 99.61° and γ = 101.64° (Morsali et al., Zeitschrift für Kristallographie - New Crystal Structures 216, 607, 2001; COD 8101124). The relaxed volume is 2.9% smaller. In the measured cell, the relaxed fractional coordinates put every atom but H within 0.08 Å of its measured place, and every H within 0.27 Å. A measured place of H is often rough, above all where it was found with X-rays, which hardly see H and put it too near the atom that it is bonded to."], "notes_on_the_results": {"notes": ["DFT reaches this structure both by itself and after a learned potential has taken the relaxation's first steps. No distortion of lower symmetry was looked for, except any that an order of spins or orbitals brings, so the crystal may be unstable against one.", "The strongest bonds, judged by their lengths, form separate C₇H₉N₄S and ClO₄ groups, and the shortest contact between those is H–O at 1.97 Å. Between atoms other than H it is O–N at 2.86 Å.", "No moments survive from a start with parallel spins.", "The band gap is indirect, from the zone-boundary point k = (0.5, −0.5, 0) to the zone-boundary point k = (0, 0.5, 0). The least direct gap lies at the zone-boundary point k = (0, 0.5, 0). Here k is in the reciprocal axes of the conventional cell."]}, "run_times": {"relaxation_and_ground_state": ["The learned potential PET-MAD, first guess at the structure, which DFT may not use (52 atoms): 31 s on 4 vCPUs (AMD EPYC).", "r²SCAN+rVV10 single point, 2 runs (52 atoms, 18 k-points, spin-polarised): 10 to 11 s each on 16 vCPUs (AMD EPYC).", "r²SCAN+rVV10 relaxation, 5 runs (52 atoms): from 8 s (18 k-points, 2 steps) to 28 s (18 k-points, 15 steps) on 16 vCPUs (AMD EPYC), summing to 91 s.", "r²SCAN+rVV10 single point with band energies, 3 runs (52 atoms, 18 k-points): from 8 s (bands at 30 k-points) to 23 s (bands at 60 k-points) on 16 vCPUs (AMD EPYC), summing to 49 s.", "Together these used 45 vCPU-minutes."]}}